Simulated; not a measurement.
{"formula": "Mg2CdZnS4", "space_group": "I-42m", "property": "point defect", "of": {"defect": "S vacancy"}, "method": {"name": "DD-RSH-CAM supercell at one k-point, with the atoms held where r²SCAN left them after a search in PBEsol, and corrected for its size", "program": "VASP 6.6.1, with our DFT code for the band gap and the permittivities, and pydefect 0.10.1 for the correction", "known_error": "Seven anion vacancies' levels were 0.2 eV from measured ones on average."}, "notes": ["Charges from +2 to −2 were calculated, in a supercell of 48 atoms whose images lie 10.6 Å apart. There, at one mean-value k-point, away from Γ, VASP relaxed 13 defect structures with PBEsol, and then, with r²SCAN, the best at each charge that the defect held. A relaxation stops, often at its first step in the second functional, once it is predicted to gain under 4 meV more in the first or 8 meV in the second, and that gain is counted. One that runs out of steps may have up to 50 meV left. The size correction (after Kumagai and Oba) uses a static permittivity of 7.4 to 7.5 by axis.", "The remaining notes are on the crystal's structure and ground state.", "The gap in r²SCAN is typically 20 to 30% too narrow, by our tests."], "caution": "Some of these results are doubtful; see the notes after them.", "structure": {"cell": {"a": 5.669, "c": 11.184}, "sites": [["Mg", "4d", 0, 0.5, 0.25], ["Cd", "2a", 0, 0, 0], ["Zn", "2b", 0, 0, 0.5], ["S", "8i", 0.2348, 0.2348, 0.3748]], "relaxed_in": "r²SCAN", "starting_structure": "a calculated one from the Alexandria database"}, "values": {"host_band_gap_eV": 4.31, "stable_charges": [2, 0, -1], "transition_levels": [{"charges": "+2/0", "above_valence_band_eV": 2.41, "below_conduction_band_eV": 1.9}, {"charges": "0/-1", "above_valence_band_eV": 4.29, "below_conduction_band_eV": 0.02}]}, "ground_state": {"method": "r²SCAN", "program": "our DFT code", "energy_above_hull_meV_per_atom": 22, "magnetic_order": "none"}, "notes_on_the_results": {"notes": ["VASP then ran DD-RSH-CAM on five of the defect's structures and on the perfect cell, with the atoms held. Those are the states that were stable in r²SCAN or might become so, and the hybrid hasn't tested any other charge. The valence-band top is the perfect cell's highest level, moved by r²SCAN's step from its k-point to the true top, and the gap of 4.3 eV is DD-RSH-CAM's by our DFT code. DD-RSH-CAM's share of exact exchange falls from 100% at short range to 22% at long range, which is the inverse of the crystal's electronic permittivity, and is half way between at 0.4 Å.", "As the Fermi level rises through the gap, the defect's charge goes from +2 to 0, then −1. (+2/0) lies 2.41 eV above the valence-band top and 1.90 eV below the conduction-band bottom. It takes more than one electron at once (negative U), and there the charge +1 lies 0.18 eV higher. (0/−1) lies 4.29 eV above the valence-band top and 0.02 eV below the conduction-band bottom.", "Counting from the valence-band top, the study from r²SCAN's energies, in HSE06's gap of 3.5 eV, has (+2/0) at 1.77 eV. That puts (+2/0) 1.68 eV below HSE06's conduction-band bottom.", "At a charge of +2, its nearest Zn (at first 2.35 Å away) moves about 0.6 Å outwards, its 2 nearest Mg (at first 2.45 Å away) move about 0.6 Å outwards, and its nearest Cd (at first 2.55 Å away) moves about 0.65 Å outwards. At a charge of 0, its nearest Zn (at first 2.35 Å away) moves about 0.2 Å outwards, its 2 nearest Mg (at first 2.45 Å away) move about 0.15 Å inwards, and its nearest Cd (at first 2.55 Å away) moves about 0.8 Å inwards. At a charge of −1, with one unpaired electron and 54% of the atoms' spin on one Zn and one Cd, its nearest Zn (at first 2.35 Å away) moves about 0.4 Å inwards, its 2 nearest Mg (at first 2.45 Å away) move about 0.3 Å inwards, and its nearest Cd (at first 2.55 Å away) moves about 0.65 Å inwards.", "The level (0/−1) lies so near the conduction-band bottom that the charge −1 may not be stable."]}, "run_times": {"this_property": ["Our DFT code, r²SCAN DFPT permittivity and Born charges with their ground state (8 atoms, 75 k-points, further k-points of its own for the field's response): 24 s on 4 vCPUs (AMD EPYC).", "Our DFT code, RPA@r²SCAN dielectric matrix at one q-point with its ground state (8 atoms, 4 k-points, 750 empty bands, 150 eV screening cutoff): 9 s on 16 vCPUs (AMD EPYC).", "Our DFT code, DD-RSH-CAM single point (8 atoms, 75 k-points): 41 s on 16 vCPUs (Intel Xeon Platinum 8259CL).", "Our DFT code, r²SCAN single point (8 atoms, 75 k-points): 8 s on 4 vCPUs (AMD EPYC).", "Our DFT code, HSE06 single point (8 atoms, 75 k-points): 28 s on 16 vCPUs (AMD EPYC).", "Our DFT code, r²SCAN single point with band energies (8 atoms, 5×5×5 k-mesh, bands at 4 k-points): 10 s on 4 vCPUs (AMD EPYC).", "Our DFT code, r²SCAN DFPT Γ-point phonons, permittivity and Born charges with their ground state (8 atoms, 75 k-points, further k-points of its own for the field's response): 15 s on 16 vCPUs (AMD EPYC).", "pydefect, finite-size charge corrections, 18 runs: 2 to 4 s each on 4 vCPUs (Intel Xeon), summing to 43 s.", "Its runs, timed or not, include those on the perfect crystal, and the semilocal search for the defect's structures."]}}